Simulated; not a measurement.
{"formula": "Ba3CaSb2O9", "space_group": "C2/c", "property": "Raman spectrum", "method": {"name": "harmonic modes at Γ, from force constants, Born charges and Raman tensors by perturbation theory in r²SCAN, with Placzek's formula for a powder's areas at 532 nm and 300 K, off resonance", "program": "The DFT code, with our own scripts for the modes, their symmetries and their areas", "known_error": "In our tests on 40 insulators, half of 110 measured Raman lines were met within 1.4%, and nine in ten within 7%; the line of largest area was the one that is measured strongest in 8 of 10 crystals (whose spectra we took from memory), and no efficiency was set against a measured one."}, "notes": ["Strongest means of largest area. Widths aren't calculated, and a narrow line may stand taller.", "Only a few kinds of bond are examined in naming a mode's motion, so it may also stretch others.", "The values leave out spin–orbit coupling.", "The remaining notes are on the crystal's structure and ground state.", "The gap in r²SCAN is typically 20 to 30% too narrow, by our tests."], "caution": "Some of these results are doubtful; see the notes after them.", "structure": {"cell": {"a": 6.023, "b": 10.402, "c": 14.898, "beta": 92.04}, "sites": [["Ba", "4e", 0, 0.0066, 0.25], ["Ba", "8f", 0.0094, 0.3331, 0.5917], ["Ca", "4a", 0, 0, 0], ["Sb", "8f", 0.0201, 0.3339, 0.1544], ["O", "4e", 0, 0.4803, 0.25], ["O", "8f", 0.0448, 0.1729, 0.0914], ["O", "8f", 0.1939, 0.4111, 0.4285], ["O", "8f", 0.2165, 0.2624, 0.2632], ["O", "8f", 0.2217, 0.0888, 0.8964]], "relaxed_in": "r²SCAN", "starting_structure": "a measured one from the Crystallography Open Database"}, "values": {"lines_allowed_by_symmetry": 42, "strongest_line_cm-1": 765, "strongest_line_percent_of_area": 27, "strongest_line_efficiency_1e-9_per_cm_per_sr": 100, "total_efficiency_1e-9_per_cm_per_sr": 380, "lines": [{"frequency_cm-1": 13, "symmetry": "Bg", "area_percent_of_strongest": null, "kinetic_energy_and_motion": "O 90%; turns Sb₂O₉ groups"}, {"frequency_cm-1": 31, "symmetry": "Bg", "area_percent_of_strongest": null, "kinetic_energy_and_motion": "O 53%, Ba 36%; turns Sb₂O₉ groups"}, {"frequency_cm-1": 54, "symmetry": "Ag", "area_percent_of_strongest": 4, "kinetic_energy_and_motion": "Ba 65%, Sb 20%, O 15%"}, {"frequency_cm-1": 56, "symmetry": "Bg", "area_percent_of_strongest": "<1", "kinetic_energy_and_motion": "Ba 73%, Sb 15%"}, {"frequency_cm-1": 75, "symmetry": "Ag", "area_percent_of_strongest": 14, "kinetic_energy_and_motion": "Ba 88%"}, {"frequency_cm-1": 77, "symmetry": "Bg", "area_percent_of_strongest": 4, "kinetic_energy_and_motion": "Ba 82%"}, {"frequency_cm-1": 84, "symmetry": "Bg", "area_percent_of_strongest": 5, "kinetic_energy_and_motion": "Ba 80%, O 18%"}, {"frequency_cm-1": 85, "symmetry": "Ag", "area_percent_of_strongest": 15, "kinetic_energy_and_motion": "Ba 79%"}, {"frequency_cm-1": 89, "symmetry": "Bg", "area_percent_of_strongest": 6, "kinetic_energy_and_motion": "Ba 90%"}, {"frequency_cm-1": 91, "symmetry": "Ag", "area_percent_of_strongest": 24, "kinetic_energy_and_motion": "Ba 84%"}, {"frequency_cm-1": 106, "symmetry": "Ag", "area_percent_of_strongest": 6, "kinetic_energy_and_motion": "O 47%, Ba 45%"}, {"frequency_cm-1": 111, "symmetry": "Bg", "area_percent_of_strongest": 9, "kinetic_energy_and_motion": "Ba 70%, O 18%"}, {"frequency_cm-1": 117, "symmetry": "Ag", "area_percent_of_strongest": 5, "kinetic_energy_and_motion": "O 65%, Sb 25%"}, {"frequency_cm-1": 118, "symmetry": "Bg", "area_percent_of_strongest": 1, "kinetic_energy_and_motion": "Sb 53%, O 25%, Ba 22%; shifts Sb₂O₉ groups"}, {"frequency_cm-1": 136, "symmetry": "Ag", "area_percent_of_strongest": 10, "kinetic_energy_and_motion": "O 63%, Ba 21%, Sb 16%"}, {"frequency_cm-1": 143, "symmetry": "Bg", "area_percent_of_strongest": 2, "kinetic_energy_and_motion": "Sb 46%, Ba 29%, O 25%; shifts Sb₂O₉ groups"}, {"frequency_cm-1": 162, "symmetry": "Ag", "area_percent_of_strongest": 6, "kinetic_energy_and_motion": "O 83%; bends Sb₂O₉ groups"}, {"frequency_cm-1": 202, "symmetry": "Bg", "area_percent_of_strongest": "<1", "kinetic_energy_and_motion": "O 70%, Sb 26%; bends Sb₂O₉ groups"}, {"frequency_cm-1": 212, "symmetry": "Bg", "area_percent_of_strongest": 8, "kinetic_energy_and_motion": "O 55%, Sb 42%; bends Sb₂O₉ groups"}, {"frequency_cm-1": 216, "symmetry": "Ag", "area_percent_of_strongest": 5, "kinetic_energy_and_motion": "Sb 55%, O 44%; bends Sb₂O₉ groups"}, {"frequency_cm-1": 217, "symmetry": "Bg", "area_percent_of_strongest": "<1", "kinetic_energy_and_motion": "O 92%; bends Sb₂O₉ groups"}, {"frequency_cm-1": 280, "symmetry": "Ag", "area_percent_of_strongest": 19, "kinetic_energy_and_motion": "Sb 64%, O 35%; bends Sb₂O₉ groups"}, {"frequency_cm-1": 301, "symmetry": "Bg", "area_percent_of_strongest": 3, "kinetic_energy_and_motion": "O 98%; bends Sb₂O₉ groups"}, {"frequency_cm-1": 309, "symmetry": "Ag", "area_percent_of_strongest": 10, "kinetic_energy_and_motion": "O 94%; bends Sb₂O₉ groups"}, {"frequency_cm-1": 312, "symmetry": "Ag", "area_percent_of_strongest": 5, "kinetic_energy_and_motion": "O 92%; bends Sb₂O₉ groups"}, {"frequency_cm-1": 319, "symmetry": "Bg", "area_percent_of_strongest": 7, "kinetic_energy_and_motion": "O 95%; bends Sb₂O₉ groups"}, {"frequency_cm-1": 374, "symmetry": "Bg", "area_percent_of_strongest": "<1", "kinetic_energy_and_motion": "O 83%, Sb 16%; bends Sb₂O₉ groups"}, {"frequency_cm-1": 378, "symmetry": "Ag", "area_percent_of_strongest": "<1", "kinetic_energy_and_motion": "O 75%, Sb 24%; bends Sb₂O₉ groups"}, {"frequency_cm-1": 394, "symmetry": "Bg", "area_percent_of_strongest": 1, "kinetic_energy_and_motion": "O 91%; bends Sb₂O₉ groups"}, {"frequency_cm-1": 400, "symmetry": "Ag", "area_percent_of_strongest": 11, "kinetic_energy_and_motion": "O 86%; bends Sb₂O₉ groups"}, {"frequency_cm-1": 409, "symmetry": "Bg", "area_percent_of_strongest": 3, "kinetic_energy_and_motion": "O 98%; stretches Sb–O antisymmetrically"}, {"frequency_cm-1": 434, "symmetry": "Ag", "area_percent_of_strongest": 2, "kinetic_energy_and_motion": "O 94%; stretches Sb–O antisymmetrically"}, {"frequency_cm-1": 473, "symmetry": "Ag", "area_percent_of_strongest": 4, "kinetic_energy_and_motion": "O 95%; stretches Sb–O"}, {"frequency_cm-1": 483, "symmetry": "Bg", "area_percent_of_strongest": 4, "kinetic_energy_and_motion": "O 94%; stretches Sb–O"}, {"frequency_cm-1": 572, "symmetry": "Bg", "area_percent_of_strongest": "<1", "kinetic_energy_and_motion": "O 87%; stretches Sb–O"}, {"frequency_cm-1": 598, "symmetry": "Ag", "area_percent_of_strongest": 56, "kinetic_energy_and_motion": "O 98%; stretches Sb–O symmetrically"}, {"frequency_cm-1": 662, "symmetry": "Bg", "area_percent_of_strongest": 4, "kinetic_energy_and_motion": "O 92%; stretches Sb–O antisymmetrically"}, {"frequency_cm-1": 664, "symmetry": "Ag", "area_percent_of_strongest": 5, "kinetic_energy_and_motion": "O 92%; stretches Sb–O antisymmetrically"}, {"frequency_cm-1": 665, "symmetry": "Ag", "area_percent_of_strongest": 3, "kinetic_energy_and_motion": "O 92%; stretches Sb–O antisymmetrically"}, {"frequency_cm-1": 666, "symmetry": "Bg", "area_percent_of_strongest": 4, "kinetic_energy_and_motion": "O 92%; stretches Sb–O antisymmetrically"}, {"frequency_cm-1": 759, "symmetry": "Bg", "area_percent_of_strongest": "<1", "kinetic_energy_and_motion": "O 95%; stretches Sb–O symmetrically"}, {"frequency_cm-1": 765, "symmetry": "Ag", "area_percent_of_strongest": 100, "kinetic_energy_and_motion": "O 95%; stretches Sb–O symmetrically"}], "optical_modes_by_where_symmetry_allows_them": {"Raman": "20Ag + 22Bg", "infrared": "22Au + 23Bu"}, "mean_electronic_permittivity": 3.61}, "ground_state": {"method": "r²SCAN", "program": "dft", "energy_above_hull_meV_per_atom": 0, "magnetic_order": "none"}, "notes_on_the_results": {"notes": ["Its lines under 50 cm⁻¹ aren't counted among the strongest, in the shares or in the efficiencies. They lie close to the laser's own line, and their areas go nearly as the inverse square of an unsure frequency. As calculated, and in percent of the strongest line above 50 cm⁻¹, those areas are 273 at 13 and 3 at 31 cm⁻¹.", "In the vibration at 765 cm⁻¹, with the largest move of an atom taken as 0.1 Å, the first-order changes of length include −0.01 to +0.11 Å for Sb–O (1.93 to 2.11 Å long, and changing most at 1.93) and −0.10 to −0.09 Å for Ca–O (2.27 to 2.29 Å long).", "For the three strongest lines above 50 cm⁻¹, the sites with at least 15% of the kinetic energy are: O2 (35%), O5 (31%) and O3 (29%) in the Ag line at 765 cm⁻¹; O4 (69%) and O1 (29%) in the Ag line at 598 cm⁻¹; Ba2 (74%) in the Ag line at 91 cm⁻¹. An element's sites are numbered in the structure's order.", "The lowest frequency is too near zero to tell whether the crystal would distort, since for such a vibration a real one under 20 cm⁻¹ can't be told from an imaginary one.", "In its harmonic spectrum, by frozen waves, a mode at Γ or on the zone's boundary is too soft, beside the calculation's noise, to be sure of its frequency or that it's real."]}, "run_times": {"this_property": ["r²SCAN DFPT Γ-point phonons, permittivity and Born charges with their ground state (30 atoms, 24 k-points, further k-points of its own for the field's response): 1.9 min on 16 vCPUs (AMD EPYC).", "r²SCAN DFPT Raman tensors and χ⁽²⁾ with their ground state (30 atoms, 18 k-points, 32-point k-mesh for the density and further k-points of its own for the field's response): 2.4 min on 16 vCPUs (AMD EPYC).", "Together these used 68 vCPU-minutes."]}}